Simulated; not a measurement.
{"formula": "Na2MgMn2O6", "space_group": "C2/m", "property": "band gap", "method": {"name": "HSE06, without phonons or spin–orbit coupling", "program": "dft", "known_error": "In our tests on 44 magnetic insulators of 3d metals, HSE06 missed the measured gap, mostly an edge of absorption, by 0.7 eV on average, and was usually too wide."}, "notes": ["The least direct gap is taken within one spin.", "HSE06's band edges were sought on its k-mesh, at points where the ground state's bands lie at or near their edges, and where its own levels pointed to a narrower gap. So a place that symmetry doesn't fix is usually taken from those bands, and is only rough.", "Excitations within a partly filled d shell can absorb light far below this gap.", "Coordinates of k are in the reciprocal axes of the conventional cell.", "The remaining notes are on the crystal's structure and ground state.", "r²SCAN+U can choose the wrong magnetic order, or give one to a crystal that really has none."], "caution": "The crystal's structure or ground state is in some doubt; see the notes after the results.", "values": {"band_gap_eV": 3.81, "gap_type": "indirect", "valence_top_at": "zone-boundary point k = (0, 1, 0)", "conduction_bottom_at": "near k = (0.69, 0, −0.32)", "least_direct_gap_eV": 4.0, "least_direct_gap_at": "near k = (0.21, 1, 0.24)", "sizes_of_the_largest_moments_within_atomic_spheres_μB": {"Mn": 2.68}}, "structure": {"cell": {"a": 5.003, "b": 8.765, "c": 5.662, "beta": 106.68}, "sites": [["Na", "4g", 0, 0.1632, 0], ["Mg", "2c", 0, 0, 0.5], ["Mn", "4h", 0, 0.3347, 0.5], ["O", "4i", 0.2886, 0, 0.3124], ["O", "8j", 0.2353, 0.1794, 0.6878]], "relaxed_in": "r²SCAN+U (U = 1.7 eV on Mn)", "starting_structure": "a guess, made by putting other elements into another crystal's structure, and relaxing or resizing it with learned potentials"}, "ground_state": {"method": "r²SCAN+U", "program": "dft", "energy_above_hull_meV_per_atom": 0, "band_gap_eV": 2.51, "magnetic_order": "ferromagnetic", "kind_of_order_is_decided_in_this_method": false}, "notes_on_the_results": {"notes": ["Both edges belong to the majority spin.", "The remaining notes are on the crystal's structure and ground state.", "The magnetic order is undecided, since the lowest states are too close to rank with confidence.", "The gap depends on the order: in r²SCAN+U and on the same k-points, another state, with opposed spins and no net moment, has a gap that is 0.13 eV wider."]}, "run_times": {"this_property": ["HSE06 single point with band energies (11 atoms, 4×4×4 k-mesh, bands at 3 k-points, spin-polarised): 36 s on 16 vCPUs (Intel Xeon)."]}}